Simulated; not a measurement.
{"formula": "PbTiO3", "space_group": "P4mm", "property": "a dopant's or impurity's charge states, levels and formation energy", "of": {"defect": "interstitial N"}, "series": ["Guests between the atoms in PbTiO3 (P4mm)", "N between the atoms in different crystals"], "results": {"r²SCAN": {"method": {"name": "r²SCAN supercell at one k-point, searched from several starting structures in PBEsol, with more supplied afterwards, corrected for its size, and set against HSE06's band edges, with the energies of the states that are stable or nearly so from a larger supercell of 115 atoms", "program": "VASP 6.6.1 for the supercells and the alignment of the band edges, and our DFT code for the host's permittivities, gap in HSE06 and competing phases, with our own scripts for the search, the relaxations and the size correction", "known_error": "As it's run here, against 10 measured levels of interstitials (all in Si or Ge), this method was 0.08 eV off on average, or 7% of the gap (18% at worst), where guessing mid-gap is 27% off. Any that it didn't find in the gap (2) count as at its edge. That passed our mark. The tests of the method as it's run here weren't blind: the calculation, and our rules for which values count, were refined after results on those cases had been seen, though nothing was fitted to them. Formation energies were checked only for 8 interstitial 3d metals in Si, and were 0.43 eV (16%) from measured ones on average, and mostly too low.", "formation_energies": "They are VASP's, all raised by 0.08 eV, which is our DFT code's difference from it on single points at a charge of 0, each with its own elements. That is because VASP's PAW files here are lighter. At a charge of +3 the shifted energy still lies about 0.13 eV above our DFT code's."}, "values": {"host_band_gap_in_HSE06_eV": 3.06, "stable_charges": null, "transition_levels": [{"charges": "+3/+1", "above_valence_band_eV": null, "below_conduction_band_eV": null}, {"charges": "+1/0", "above_valence_band_eV": null, "below_conduction_band_eV": null}, {"charges": "0/-1", "above_valence_band_eV": 1.58, "below_conduction_band_eV": 1.48}, {"charges": "-1/-3", "above_valence_band_eV": 2.01, "below_conduction_band_eV": 1.05}], "formation_energy_with_fermi_level_at_valence_band_top_eV": {"+5": 2.29, "+4": 2.73, "+3": 2.17, "+2": 3.33, "+1": null, "0": 4.94, "-1": 6.52, "-2": 9.45, "-3": 10.53}, "formation_energy_with_fermi_level_in_mid_gap_eV": null, "growth_for_these_energies": {"favours_the_defect": "most", "chemical_potentials_from_elements_at_0_K_eV": {"N": -1.03}, "in_equilibrium_with": ["N₂ gas at 1000 K and 1 bar"]}, "unpaired_electrons": {"+3": 0, "+1": 0, "0": 1, "-1": 0, "-3": 0}, "capture_of_a_carrier": {"charge_before": -1, "captures": "hole", "zero_phonon_line_eV": 1.58, "relaxation_energy_eV": 0.74, "mean_phonon_energy_meV": 67, "huang_rhys_factor": 11.1, "classical_barrier_to_nonradiative_capture_eV": 0.24, "emission_peak_if_radiative_eV": 0.84, "emission_width_at_300_K_eV": 0.56}}, "bader_charges": {"method": "Bader's partition of r²SCAN's density in our DFT code, on VASP's structures and spins, in units of e. They are usually much smaller than formal charges.", "by_the_cell's_charge": {"+3": {"guest": 0.4, "nearest_neighbours": [{"element": "O", "count": 2, "mean_charge": -0.69, "in_the_perfect_crystal": -1.22}]}, "0": {"guest": -0.46, "nearest_neighbours": [{"element": "O", "count": 1, "mean_charge": -0.74, "in_the_perfect_crystal": -1.18}]}, "−1": {"guest": -0.75, "nearest_neighbours": [{"element": "O", "count": 1, "mean_charge": -0.85, "in_the_perfect_crystal": -1.18}]}, "−3": {"guest": -1.53, "nearest_neighbours": [{"element": "Ti", "count": 2, "mean_charge": 2.2, "in_the_perfect_crystal": 2.28}]}}}, "second_code": {"method": "Our DFT code repeated the stable states in r²SCAN as single points on VASP's structures and spins, with its own PAW files and its own energies of the elements. It then searched each for a lower electronic state, with the spin free and the atoms held. The structures, the band edges, any change in a larger supercell and any hydrogen-like estimate are taken from the first calculation, so those aren't checked.", "levels_above_valence_band": {"(0/−1)": {"VASP_eV": 1.58, "dft_eV": 1.58, "difference_as_percent_of_the_gap": -0.1}, "(−1/−3)": {"VASP_eV": 2.01, "dft_eV": 2.02, "difference_as_percent_of_the_gap": 0.4}}, "search_by_charge": {"+3": "It found no state more than 0.05 eV lower.", "0": "It found no state more than 0.05 eV lower.", "−1": "It found no state more than 0.05 eV lower.", "−3": "It found no state more than 0.05 eV lower."}}, "g0w0": {"method": "Our DFT code ran G₀W₀ from r²SCAN, without spin–orbit coupling, on the host's own cell, with a k-mesh of 4×4×3, and on the defect's closed shells, with the supercell's 60 sites and one k-point. A closed shell's quasiparticle gives the level with the atoms held, and our own code corrects that for the cell's size, taking its charge as a point. VASP's energy of the relaxation that follows is added where an electron leaves, and subtracted where one arrives. A level that takes several electrons at once is the mean of its steps. These levels weren't converged in the cell's size or checked against measurements, and a d or f level can depend strongly on the functional from which G₀W₀ starts.", "host's_gap_eV": 3.33, "levels": {"(0/−1)": {"r²SCAN's_level_as_percent_of_HSE06's_gap": 52, "G₀W₀'s_level_above_its_valence_band_eV": 1.72, "as_percent_of_its_gap": 52, "steps": [{"from_charge": -1, "to_charge": 0, "G₀W₀'s_level_with_the_atoms_held_eV": 1.02, "r²SCAN's_relaxation_energy_eV": 0.74, "change_in_a_larger_supercell_eV": -0.04}]}}}}, "HSE06": {"method": {"name": "HSE06 supercell at one k-point, with the atoms relaxed from where r²SCAN left them after a search in PBEsol, and also from where the other hybrid did, and from the structures that were supplied afterwards, and corrected for its size, with r²SCAN's changes of energy in a larger supercell of 115 atoms", "program": "Our DFT code, after the semilocal runs in VASP 6.6.1, with our own scripts for the search, the relaxations and the size correction", "known_error": "As it's run here, against 9 measured levels of interstitials (all in Si or Ge), this method was 0.13 eV off on average, or 12% of the gap (28% at worst), where guessing mid-gap is 26% off. Any that it didn't find in the gap (2) count as at its edge. That missed our pass mark, since it lacked over a fifth of the levels. It gave no value for 1 more. The tests of the method as it's run here weren't blind: the calculation, and our rules for which values count, were refined after results on those cases had been seen, though nothing was fitted to them."}, "values": {"host_band_gap_eV": 3.12, "stable_charges": null, "transition_levels": [{"charges": "+3/0", "above_valence_band_eV": null, "below_conduction_band_eV": null}, {"charges": "0/-1", "above_valence_band_eV": 1.63, "below_conduction_band_eV": 1.49}, {"charges": "-1/-3", "above_valence_band_eV": 2.17, "below_conduction_band_eV": 0.95}], "capture_of_a_carrier": {"charge_before": -1, "captures": "hole", "zero_phonon_line_eV": 1.63, "relaxation_energy_eV": 0.9, "mean_phonon_energy_meV": 74, "huang_rhys_factor": 12.2, "classical_barrier_to_nonradiative_capture_eV": 0.15, "emission_peak_if_radiative_eV": 0.73, "emission_width_at_300_K_eV": 0.64}}}, "DD-RSH-CAM": {"method": {"name": "DD-RSH-CAM supercell at one k-point, with the atoms relaxed from where r²SCAN left them after a search in PBEsol, and from the structures that were supplied afterwards, and corrected for its size, with r²SCAN's changes of energy in a larger supercell of 115 atoms", "program": "Our DFT code, after the semilocal runs in VASP 6.6.1, with our own scripts for the search, the relaxations and the size correction", "known_error": "As it's run here, against 9 measured levels of interstitials (all in Si or Ge), this method was 0.23 eV off on average, or 20% of the gap (54% at worst), and mostly too high, where guessing mid-gap is 26% off. Any that it didn't find in the gap (2) count as at its edge. That missed our pass mark, since it lacked over a fifth of the levels. It gave no value for 1 more. The tests of the method as it's run here weren't blind: the calculation, and our rules for which values count, were refined after results on those cases had been seen, though nothing was fitted to them."}, "values": {"host_band_gap_eV": 3.86, "stable_charges": null, "transition_levels": [{"charges": "+5/+3", "above_valence_band_eV": 0.25, "below_conduction_band_eV": 3.61}, {"charges": "+3/0", "above_valence_band_eV": null, "below_conduction_band_eV": null}, {"charges": "0/-1", "above_valence_band_eV": 2.03, "below_conduction_band_eV": 1.83}, {"charges": "-1/-3", "above_valence_band_eV": 2.46, "below_conduction_band_eV": 1.4}], "capture_of_a_carrier": {"charge_before": -1, "captures": "hole", "zero_phonon_line_eV": 2.03, "relaxation_energy_eV": 1.0, "mean_phonon_energy_meV": 76, "huang_rhys_factor": 13.3, "classical_barrier_to_nonradiative_capture_eV": 0.26, "emission_peak_if_radiative_eV": 1.02, "emission_width_at_300_K_eV": 0.68}}}}, "agreement": "This defect has no settled list of stable charges in r²SCAN, HSE06 or DD-RSH-CAM, so the functionals aren't compared on those, or on whether it has donor or acceptor levels. Of the levels that can be compared, (−1/−3) differs most: r²SCAN, HSE06 and DD-RSH-CAM put it 66%, 70% and 64% of the way up their gaps, and differ by 6% of the gap. Levels that aren't settled in r²SCAN, HSE06 and DD-RSH-CAM are left out of this comparison, and may differ more. These results aren't independent: they share the structures that were supplied, the hybrids otherwise start from r²SCAN's structures and spins, or from each other's, and try no other charge, and r²SCAN takes HSE06's band edges.", "explaining_quantities": {"about": "These are for the first supercell, and the charges that came out stable, except those whose energy is only an estimate. Each functional relaxes from the last one's structure, and stops once it's predicted to gain under 8 meV more (16 in r²SCAN, after its first step), so distances may be a few hundredths of an Å off its own minimum, or still the last one's. One k-point can split bonds that should be equal, by as much as 6% for a soft centre in a narrow gap, and so a splitting of that size doesn't show a real distortion. A guest's move off its site may be false too. Orbitals are Kohn–Sham ones at the supercell's one k-point, which misses the band edges, and count from that functional's own valence-band top with no correction for the cell's charge, so they aren't transition levels. The nearest atoms needn't all be bonded.", "host_band_edges_on_r²SCAN's_structure_with_the_mean_potentials_aligned": {"r²SCAN": {"valence_band_top_eV": 0.0, "conduction_band_bottom_eV": 2.14}, "HSE06": {"valence_band_top_eV": -0.37, "conduction_band_bottom_eV": 2.69}}, "host_static_permittivity_in_r²SCAN_principal_values": [16.8, 52.2, 52.2], "r²SCAN": {"moments_and_shares": "within VASP's atomic spheres", "by_charge": {"+3": {"is_settled": false, "nearest_atoms_Å": {"O": [1.28, 1.29], "Pb": [2.54, 2.55]}, "largest_move_of_a_host_atom_Å": 0.82, "the_cell's_moment_μB": 0, "highest_filled_orbital": {"eV": -0.46, "percent_on_the_guest": 4}, "lowest_empty_orbital": {"eV": 1.36, "percent_on_the_guest": 36}}, "0": {"is_settled": false, "nearest_atoms_Å": {"O": [1.34], "Ti": [1.96], "Pb": [2.51, 2.53]}, "largest_move_of_a_host_atom_Å": 0.7, "the_cell's_moment_μB": 1, "moment_on_the_guest_μB": 0.4, "highest_filled_orbital": {"eV": 0.33, "percent_on_the_guest": 27}, "lowest_empty_orbital": {"eV": 1.66, "percent_on_the_guest": 29}}, "-1": {"is_settled": false, "nearest_atoms_Å": {"O": [1.43], "Ti": [1.87], "Pb": [2.41, 2.41]}, "largest_move_of_a_host_atom_Å": 0.74, "the_cell's_moment_μB": 0, "highest_filled_orbital": {"eV": 0.86, "percent_on_the_guest": 28}, "lowest_empty_orbital": {"eV": 2.17, "percent_on_the_guest": 0}}, "-3": {"is_settled": false, "nearest_atoms_Å": {"Ti": [1.92, 1.93], "Pb": [2.41, 2.43]}, "largest_move_of_a_host_atom_Å": 2.96, "the_cell's_moment_μB": 0, "highest_filled_orbital": {"eV": -0.05, "percent_on_the_guest": 19}, "lowest_empty_orbital": {"eV": 2.17, "percent_on_the_guest": 0}}}}, "HSE06": {"moments_and_shares": "Hirshfeld's and Voronoi's, in our DFT code", "by_charge": {"+3": {"is_settled": false, "nearest_atoms_Å": {"O": [1.25, 1.27], "Pb": [2.58, 2.58]}, "largest_move_of_a_host_atom_Å": 0.84, "the_cell's_moment_μB": 0, "highest_filled_orbital": {"eV": -0.48, "percent_on_the_guest": 5}, "lowest_empty_orbital": {"eV": 2.38, "percent_on_the_guest": 37}}, "0": {"is_settled": false, "nearest_atoms_Å": {"O": [1.33], "Ti": [1.93], "Pb": [2.53, 2.54]}, "largest_move_of_a_host_atom_Å": 0.72, "the_cell's_moment_μB": 1, "moment_on_the_guest_μB": 0.5, "highest_filled_orbital": {"eV": 0.19, "percent_on_the_guest": 28}, "lowest_empty_orbital": {"eV": 2.5, "percent_on_the_guest": 36}}, "-1": {"is_settled": false, "nearest_atoms_Å": {"O": [1.42], "Ti": [1.84], "Pb": [2.41, 2.41]}, "largest_move_of_a_host_atom_Å": 0.75, "the_cell's_moment_μB": 0, "highest_filled_orbital": {"eV": 0.78, "percent_on_the_guest": 32}, "lowest_empty_orbital": {"eV": 3.16, "percent_on_the_guest": 0}}, "-3": {"is_settled": false, "nearest_atoms_Å": {"Ti": [1.92, 1.93], "Pb": [2.39, 2.4]}, "largest_move_of_a_host_atom_Å": 2.95, "the_cell's_moment_μB": 0, "highest_filled_orbital": {"eV": -0.09, "percent_on_the_guest": 22}, "lowest_empty_orbital": {"eV": 3.13, "percent_on_the_guest": 1}}}}, "DD-RSH-CAM": {"moments_and_shares": "Hirshfeld's and Voronoi's, in our DFT code", "by_charge": {"+5": {"is_settled": false, "nearest_atoms_Å": {"O": [1.21, 1.23], "Pb": [2.4], "Ti": [2.6]}, "largest_move_of_a_host_atom_Å": 0.84, "the_cell's_moment_μB": 0, "highest_filled_orbital": {"eV": -0.57, "percent_on_the_guest": 0}, "lowest_empty_orbital": {"eV": 2.3, "percent_on_the_guest": 17}}, "+3": {"is_settled": false, "nearest_atoms_Å": {"O": [1.23, 1.25], "Ti": [2.57], "Pb": [2.6]}, "largest_move_of_a_host_atom_Å": 0.84, "the_cell's_moment_μB": 0, "highest_filled_orbital": {"eV": -0.49, "percent_on_the_guest": 4}, "lowest_empty_orbital": {"eV": 3.09, "percent_on_the_guest": 37}}, "0": {"is_settled": false, "nearest_atoms_Å": {"O": [1.32], "Ti": [1.92], "Pb": [2.55, 2.56]}, "largest_move_of_a_host_atom_Å": 0.73, "the_cell's_moment_μB": 1, "moment_on_the_guest_μB": 0.54, "highest_filled_orbital": {"eV": 0.07, "percent_on_the_guest": 24}, "lowest_empty_orbital": {"eV": 3.23, "percent_on_the_guest": 36}}, "-1": {"is_settled": false, "nearest_atoms_Å": {"O": [1.42], "Ti": [1.83], "Pb": [2.41, 2.41]}, "largest_move_of_a_host_atom_Å": 0.76, "the_cell's_moment_μB": 0, "highest_filled_orbital": {"eV": 0.78, "percent_on_the_guest": 33}, "lowest_empty_orbital": {"eV": 3.89, "percent_on_the_guest": 0}}, "-3": {"is_settled": false, "nearest_atoms_Å": {"Ti": [1.93, 1.94], "Pb": [2.37, 2.38]}, "largest_move_of_a_host_atom_Å": 2.96, "the_cell's_moment_μB": 0, "highest_filled_orbital": {"eV": -0.06, "percent_on_the_guest": 21}, "lowest_empty_orbital": {"eV": 3.86, "percent_on_the_guest": 1}}}}}, "structure": {"host": {"relaxed_in": "r²SCAN", "relaxed_by": "our DFT code", "cell": {"a": 3.842, "c": 4.483}, "sites": [["Pb", "1a", 0, 0, 0], ["Ti", "1b", 0.5, 0.5, 0.4515], ["O", "1b", 0.5, 0.5, 0.8398], ["O", "2c", 0.5, 0, 0.3487]], "starting_structure": "a measured one from the Crystallography Open Database"}, "defect_in_r²SCAN": {"supercell_vectors_Å": [[7.685, -3.842, 4.483], [3.842, 7.685, -4.483], [-3.842, 7.685, 4.483]], "the_16_nearest_atoms_from_the_guest_by_charge_Å": {"+3, not settled": [["O", -1.28, -0.02, 0.02], ["O", 0.47, -0.01, -1.2], ["Pb", 0.73, 2.06, 1.3], ["Pb", 0.68, -2.13, 1.23], ["Ti", -1.54, -0.02, -2.07], ["O", 2.67, 0.02, 0.47], ["O", 0.64, -0.01, 2.83], ["O", -1.26, 1.89, -1.91], ["Ti", 2.69, 0.01, -1.29], ["O", -1.25, -1.91, -1.95], ["Ti", -1.29, -0.05, 3.25], ["O", 2.47, 1.87, -1.76], ["O", 2.47, -1.89, -1.75], ["O", -1.26, 1.89, 2.77], ["O", -1.27, -1.95, 2.77], ["O", -3.3, -0.03, -1.94]], "0, not settled": [["O", 0.01, 1.34, 0.0], ["Ti", 0.0, 0.66, -1.84], ["Pb", 1.94, -1.32, 0.9], ["Pb", -1.96, -1.3, 0.91], ["O", 0.0, -1.33, -2.27], ["O", 0.0, -1.27, 2.59], ["O", -1.93, 0.66, -2.08], ["O", 1.93, 0.67, -2.1], ["O", 0.0, -3.04, 0.17], ["Ti", -0.01, 0.66, 3.0], ["O", -1.9, 0.66, 2.46], ["O", 1.89, 0.66, 2.47], ["Pb", -2.0, 2.65, 0.9], ["Pb", 1.99, 2.67, 0.94], ["O", -0.01, 2.67, -2.23], ["Ti", -0.02, -3.13, -1.6]], "-1, not settled": [["O", 0.01, 1.43, 0.05], ["Ti", -0.01, 0.67, -1.74], ["Pb", 1.91, -1.23, 0.79], ["Pb", -1.91, -1.24, 0.8], ["O", 0.0, -1.29, -2.27], ["O", 0.01, -1.24, 2.55], ["O", -1.94, 0.69, -2.11], ["O", 1.94, 0.71, -2.14], ["Ti", 0.0, 0.69, 2.93], ["O", 0.01, -3.01, 0.14], ["O", -1.9, 0.68, 2.41], ["O", 1.9, 0.7, 2.41], ["Pb", -1.97, 2.66, 0.84], ["Pb", 1.98, 2.67, 0.86], ["O", -0.02, 2.7, -2.23], ["Ti", -0.01, -3.12, -1.63]], "-3, not settled": [["Ti", 1.88, 0.0, 0.39], ["Ti", -1.89, 0.01, 0.43], ["Pb", -0.02, 1.83, -1.58], ["Pb", 0.0, -1.89, -1.53], ["O", 1.98, -1.94, 0.0], ["O", 1.99, 1.93, -0.08], ["O", -1.98, -1.95, 0.02], ["O", -1.98, 1.96, 0.0], ["O", 1.92, 0.05, 2.18], ["O", -1.94, 0.02, 2.21], ["O", 0.01, -0.08, -3.02], ["O", -2.25, 0.02, -2.29], ["O", 2.3, 0.01, -2.27], ["Pb", 0.03, -1.86, 2.83], ["Pb", 0.06, 2.0, 2.84], ["O", -3.83, 0.01, -0.11]]}}}, "notes": {"on all the methods": ["Charges from +5 to −3 were calculated, in a supercell of 60 atoms whose images lie 9.7 Å apart. There, at one mean-value k-point, away from Γ, VASP relaxed 139 defect structures with PBEsol, and then, with r²SCAN, the best at each charge that the defect held. A relaxation stops, often at its first step in the second functional, once it is predicted to gain under 4 meV more in the first or 8 meV in the second (16 after its first step), and that gain is counted. One that runs out of steps may have up to 50 meV left. The size correction (after Kumagai and Oba) uses a static permittivity of 17 to 52 by axis. Of the structures in PBEsol, 84 began from random places, at charges of +5, +3, +2, +1, 0, −1 and −3, and eleven of these came to no usable end. Where PBEsol left other forms near the best there, the lowest few were relaxed in r²SCAN too. Last, twelve in PBEsol began from the best structure of a nearby charge. That stage found no clearly lower state that is counted. Since the first supercell's size can decide between close structures, one more of them, at a charge of +5, was relaxed in r²SCAN in a larger one too. No clearly lower state came of that. After all that, one more structure was supplied, since other runs of ours suggested a lower state or a further stable charge. At −3 there was one that we had reached by relaxations, at this charge or others, from a starting structure with the guest in a host atom's place and that atom beside it. That one was relaxed in r²SCAN in the first supercell and, if it was sound there, in the larger one, which decides. That lowered r²SCAN's own state by 0.67 eV at −3. Each form that we had reached so was also tried in PBEsol at any nearby charge where it seemed promising, and only the best were supplied.", "But for what was supplied, only its likeliest places and some random ones were calculated, so a lower one may have been missed.", "A guest that takes a host atom's site, and leaves that atom between the others, can count as this defect too, but the search often misses such forms. The values aren't compared with those of the two as separate defects, which may cost less.", "At a charge of −3 it has in effect taken one O's site in the first supercell, so the atom without a site is the host's.", "Only the nearest neighbours are listed, so longer bonds may be left out.", "Every value leaves out spin–orbit coupling, which in r²SCAN narrows the host's gap by 0.02 eV (1%).", "The host was relaxed with its symmetry kept. On a coarser k-mesh that both codes took, VASP's gap with the supercell's PAW files differs from our DFT code's in HSE06 by −0.065 eV (−2.1%), and in DD-RSH-CAM by −0.062 eV (−1.7%). The conduction-band bottom is set by our DFT code's gap, so depths below it from VASP's cells would change by as much against VASP's own.", "DD-RSH-CAM's share of exact exchange comes from the electronic permittivity in r²SCAN, and wasn't made self-consistent. Fitted to the screening in the random-phase approximation on r²SCAN's bands, its inverse range is 1.40 Å⁻¹.", "The search can still miss a lower structure. In 91 settled defects of a random sample, twelve further random starting structures at each charge that they held lowered the least energy at some Fermi level by over 0.1 eV in 11, in r²SCAN's first supercell. The median of those falls was 0.4 eV (17% of the gap), and the largest 1.9 eV. Counting unstable charges too, 27 of 424 states fell by over 0.1 eV. This record's values include no such further random structures.", "To scale any error here, 0.1 eV is 3.3% of this crystal's gap in HSE06. The tests and other runs of ours that the methods' notes cite mostly used earlier builds of the programs."], "on r²SCAN": ["Aligned by the mean electrostatic potential, HSE06's valence-band top lies 0.37 eV below r²SCAN's, and its conduction-band bottom 0.55 eV above r²SCAN's, whose gap is 2.14 eV with the supercell's settings. Unless it is said below, a deep level stays put while those edges move, so its depth changes by that edge's shift.", "With r²SCAN, VASP also relaxed the states that are stable or nearly so in a larger supercell, of 115 atoms whose images lie 12.2 Å apart, and corrected them likewise. That changed their energies by −0.14 eV at +5, 0.00 eV at +3, −0.05 eV at +2, +0.06 eV at +1, −0.01 eV at 0, −0.05 eV at −1, −0.01 eV at −2 and −0.06 eV at −3. The results include those changes, while the structures and the relaxation that follows a capture are the first cell's. Any other charge takes the change of the nearest one that was repeated. Counting from the valence-band top, the first cell alone gave (+3/0) at 0.92 eV; (0/−1) at 1.62 eV; (−1/−3) at 2.01 eV. Not all of that is settled.", "The level (−1/−3) takes more than one electron at once (negative U), and there the charge −2 lies 0.92 eV higher.", "At a charge of −3, it has 2 Ti at 1.93 Å, and one O atom has moved 3.0 Å away from it. At a charge of −1, it has 1 O at 1.43 Å, and one O atom has moved 0.7 Å away from it. At a charge of 0, with one unpaired electron and 70% of the atoms' spin on one N and one O, it has 1 O at 1.34 Å, and one O atom has moved 0.7 Å away from it. At a charge of +3, it has 2 O at 1.29 Å, and one Ti atom has moved 0.8 Å away from it.", "At a charge of +5 it or the atoms near it can rearrange, but the best such structure that was found misses being stable by 0.12 eV where it comes nearest: it has 2 O at 1.26 Å, and one Ti atom has moved 0.8 Å away from it.", "From its element at 0 K, whatever else that would form, it costs 1.03 eV less.", "At a charge of −1 the defect can capture a hole from the valence-band top, which frees 1.58 eV. The atoms then move, by 2.8 amu^½ Å in mass-weighted distance, and give 0.74 eV to phonons, so the emission peaks at 0.84 eV. Of that relaxation, 0.26 eV is the correction for the cell's size, mostly for the ions' polarisation beyond it. The motion and its forces are only those within the cell. By the forces that set off that motion, the phonons' mean energy is 67 meV, and so the Huang–Rhys factor is 11. That makes the band 0.52 eV wide at half its height in the cold, and 0.56 eV at 300 K. The two states' parabolas cross 0.24 eV up, which is the classical barrier to capture without light. Any error in HSE06's gap passes into these energies. Stiff modes rule the phonons' mean energy, so the Huang–Rhys factor is a lower bound. In our tests of an earlier version of this method in GaN, emission peaks were 0.15 to 0.9 eV too low, or 4 to 26% of its gap.", "The closed shell at a charge of +1 came out unstable beside a stable open one, from whose structure it may not have been started. So a lower form or spin of it may have been missed, and its energy and levels aren't settled. That charge may be the lowest in mid-gap, so the energy there isn't settled.", "These numbers aren't settled, and are only for information. The charges that came out stable are +3, 0, −1 and −3. With the Fermi level at the valence-band top, the formation energy came out at 4.18 eV at a charge of +1. Counted from the valence-band top, the runs put the level (+3/0) at 0.92 eV. In mid-gap the formation energy came out at 4.94 eV.", "N₂ is taken as no richer than at 1000 K and 1 bar, and all else is at 0 K.", "At a charge of +4, where it isn't stable, the last carriers may be the band's own, which only so small a cell holds near the defect. Its structure at a charge of +1 isn't described here, and may differ by bonds that are broken or made. In such a compound of Pb and Ti, HSE06's gap may be too wide as well as too narrow, and the levels' depths err with it. The edges' error also passes into the formation energies of charged states, and of those with a shallow or localised carrier.", "The chemical potentials rest on energies at 0 K in r²SCAN, by our DFT code, of the elements, the host and any competing phases, each relaxed within its symmetry and searched for lower magnetic states in small cells. Those phases were picked from lists of known and predicted crystals by earlier calculations and learned potentials' estimates, so one may have been missed. Unmeasured cells that seem to be only the host with a little of the guest weren't counted."], "on HSE06": ["Our DFT code then relaxed the perfect cell and 13 of the defect's structures in HSE06, on the same lattice. The perfect cell's atoms moved by up to 0.04 Å, which gained 0.22 eV, and the defect's structures were given the same moves beforehand. The valence-band top and the gap of 3.12 eV are HSE06's by our DFT code for the crystal's own cell, whose atoms were relaxed likewise, but on a k-mesh and with its symmetry kept. That widened the gap by 0.06 eV.", "The study in r²SCAN has these doubts. The closed shell at a charge of +1 came out unstable beside a stable open one, from whose structure it may not have been started. So a lower form or spin of it may have been missed, and its energy and levels aren't settled. That charge may be the lowest in mid-gap, so the energy there isn't settled. The hybrid started only from what was supplied, and from that study's structures and what those became in the other hybrid, so a level beside a charge of +1 isn't settled here either.", "At each structure's end our DFT code searched for a lower electronic state, with the net spin free. The atoms were held in that search, so it can miss a state that is lower only once they have moved. For the states that count it found none more than 0.03 eV lower.", "At a charge of +1 the defect was also relaxed from the structure and spin that it has in DD-RSH-CAM, which gave no clearly lower state that it holds tightly. Last, this hybrid relaxed the defect straight from each supplied structure. At −3 that gave the state that counts, whose gain on relaxing is from there.", "With r²SCAN, VASP also relaxed the states that are stable or nearly so in a larger supercell, of 115 atoms whose images lie 12.2 Å apart, and corrected them likewise. That changed their energies by −0.14 eV at +5, 0.00 eV at +3, −0.05 eV at +2, +0.06 eV at +1, −0.01 eV at 0, −0.05 eV at −1, −0.01 eV at −2 and −0.06 eV at −3. HSE06 wasn't run in that cell, and its energies at those charges are given the same changes. Any other charge takes the change of the nearest one that was repeated.", "As the Fermi level rises through the gap, the defect's charge seems to go from +3 to 0, then −1, then −3. (+3/0) isn't settled, and came out 1.07 eV above the valence-band top and 2.04 eV below the conduction-band bottom. It takes more than one electron at once (negative U), and there the charge +2 lies 0.21 eV higher and +1 lies 0.35 eV higher. (0/−1) lies 1.63 eV above the valence-band top and 1.49 eV below the conduction-band bottom. (−1/−3) lies 2.17 eV above the valence-band top and 0.95 eV below the conduction-band bottom. It takes more than one electron at once (negative U), and there the charge −2 lies 1.13 eV higher.", "Counting from the valence-band top, the study from r²SCAN's energies, in HSE06's gap of 3.06 eV on r²SCAN's structure, has (+3/0) at 0.92 eV; (0/−1) at 1.58 eV; (−1/−3) at 2.01 eV. Not all of that study's levels are settled.", "At a charge of −3, it has 2 Ti at 1.93 Å, and one O atom has moved 3.0 Å away from it. At a charge of −1, it has 1 O at 1.42 Å, and one O atom has moved 0.8 Å away from it. At a charge of 0, with one unpaired electron and 74% of the atoms' spin on one N and one O, it has 1 O at 1.33 Å, and one O atom has moved 0.7 Å away from it. At a charge of +3, it has 2 O at 1.26 Å, and one Ti atom has moved 0.8 Å away from it.", "At a charge of +5 it can rearrange, but the best such structure that was found misses being stable by 0.05 eV where it comes nearest: it has 2 O at 1.23 Å, and one Ti atom has moved 0.8 Å away from it.", "The defect's own relaxation in HSE06 gained 0.18 eV at +5, 0.19 eV at +4, 0.11 eV at +3, 0.06 eV at +2, 0.07 eV at +1, 0.03 eV at 0, 0.03 eV at −1, 0.03 eV at −2 and 0.03 eV at −3.", "At a charge of −1 the defect can capture a hole from the valence-band top, which frees 1.63 eV. The atoms then move, by 3.1 amu^½ Å in mass-weighted distance, and give 0.90 eV to phonons, so the emission peaks at 0.73 eV. Of that relaxation, 0.28 eV is the correction for the cell's size, mostly for the ions' polarisation beyond it. The motion and its forces are only those within the cell. By the forces that set off that motion, the phonons' mean energy is 74 meV, and so the Huang–Rhys factor is 12. That makes the band 0.61 eV wide at half its height in the cold, and 0.64 eV at 300 K. The two states' parabolas cross 0.15 eV up, which is the classical barrier to capture without light. Any error in HSE06's gap passes into these energies. Stiff modes rule the phonons' mean energy, so the Huang–Rhys factor is a lower bound. This hybrid's light, as it's calculated here, wasn't checked against measurement.", "In such a compound of Pb and Ti, HSE06's gap may be too wide as well as too narrow, and the levels' depths err with it."], "on DD-RSH-CAM": ["Our DFT code then relaxed the perfect cell and twelve of the defect's structures in DD-RSH-CAM, on the same lattice. The perfect cell's atoms moved by up to 0.05 Å, which gained 0.43 eV, and the defect's structures were given the same moves beforehand. The valence-band top and the gap of 3.86 eV are DD-RSH-CAM's by our DFT code for the crystal's own cell, whose atoms were relaxed likewise, but on a k-mesh and with its symmetry kept. That widened the gap by 0.10 eV. DD-RSH-CAM's share of exact exchange falls from 100% at short range to 17% at long range, which is the inverse of the crystal's electronic permittivity, and is half way between at 0.3 Å. Where a band edge is made of d levels whose shell isn't full, DD-RSH-CAM's gap can be far too wide: by 1 to 3 eV in the monoxides from MnO to NiO (Liu et al., 2020, J. Phys.: Condens. Matter 32, 015502). In our tests it is 0.7 eV too wide in TiO₂, whose shell is empty, and in LiCoO₂, whose cobalt has no moment, it is 6.5 eV where HSE06 gives 4.2.", "The study in r²SCAN has these doubts. The closed shell at a charge of +1 came out unstable beside a stable open one, from whose structure it may not have been started. So a lower form or spin of it may have been missed, and its energy and levels aren't settled. That charge may be the lowest in mid-gap, so the energy there isn't settled. The hybrid started only from what was supplied, and from that study's structures, so a level beside a charge of +1 isn't settled here either.", "At each structure's end our DFT code searched for a lower electronic state, with the net spin free. The atoms were held in that search, so it can miss a state that is lower only once they have moved. For the states that count it found none more than 0.03 eV lower.", "Last, this hybrid relaxed the defect straight from each supplied structure. At −3 that gave the state that counts, whose gain on relaxing is from there.", "With r²SCAN, VASP also relaxed the states that are stable or nearly so in a larger supercell, of 115 atoms whose images lie 12.2 Å apart, and corrected them likewise. That changed their energies by −0.14 eV at +5, 0.00 eV at +3, −0.05 eV at +2, +0.06 eV at +1, −0.01 eV at 0, −0.05 eV at −1, −0.01 eV at −2 and −0.06 eV at −3. DD-RSH-CAM wasn't run in that cell, and its energies at those charges are given the same changes. Any other charge takes the change of the nearest one that was repeated.", "As the Fermi level rises through the gap, the defect's charge seems to go from +5 to +3, then 0, then −1, then −3. (+5/+3) lies 0.25 eV above the valence-band top and 3.61 eV below the conduction-band bottom. It takes more than one electron at once (negative U), and there the charge +4 lies 0.19 eV higher. (+3/0) isn't settled, and came out 1.38 eV above the valence-band top and 2.48 eV below the conduction-band bottom. It takes more than one electron at once (negative U), and there the charge +2 lies 0.16 eV higher and +1 lies 0.32 eV higher. (0/−1) lies 2.03 eV above the valence-band top and 1.83 eV below the conduction-band bottom. (−1/−3) lies 2.46 eV above the valence-band top and 1.40 eV below the conduction-band bottom. It takes more than one electron at once (negative U), and there the charge −2 lies 1.14 eV higher.", "Counting from the valence-band top, the study from r²SCAN's energies, in HSE06's gap of 3.1 eV, has (+3/0) at 0.92 eV; (0/−1) at 1.58 eV; (−1/−3) at 2.01 eV. That puts (+3/0) 2.13 eV, (0/−1) 1.48 eV and (−1/−3) 1.05 eV below HSE06's conduction-band bottom. Not all of that study's levels are settled.", "At a charge of −3, it has 2 Ti at 1.93 Å, and one O atom has moved 3.0 Å away from it. At a charge of −1, it has 1 O at 1.42 Å, and one O atom has moved 0.8 Å away from it. At a charge of 0, with one unpaired electron and 76% of the atoms' spin on one N and one O, it has 1 O at 1.32 Å, and one O atom has moved 0.7 Å away from it. At a charge of +3, it has 2 O at 1.24 Å, and one Ti atom has moved 0.8 Å away from it. At a charge of +5, it has 2 O at 1.22 Å, and one Ti atom has moved 0.8 Å away from it.", "The defect's own relaxation in DD-RSH-CAM gained 0.34 eV at +5, 0.32 eV at +4, 0.24 eV at +3, 0.12 eV at +2, 0.10 eV at +1, 0.06 eV at 0, 0.05 eV at −1, 0.05 eV at −2 and 0.08 eV at −3.", "At a charge of −1 the defect can capture a hole from the valence-band top, which frees 2.03 eV. The atoms then move, by 3.3 amu^½ Å in mass-weighted distance, and give 1.00 eV to phonons, so the emission peaks at 1.02 eV. Of that relaxation, 0.29 eV is the correction for the cell's size, mostly for the ions' polarisation beyond it. The motion and its forces are only those within the cell. By the forces that set off that motion, the phonons' mean energy is 76 meV, and so the Huang–Rhys factor is 13. That makes the band 0.65 eV wide at half its height in the cold, and 0.68 eV at 300 K. The two states' parabolas cross 0.26 eV up, which is the classical barrier to capture without light. Any error in DD-RSH-CAM's gap passes into these energies. Stiff modes rule the phonons' mean energy, so the Huang–Rhys factor is a lower bound. This hybrid's light, as it's calculated here, wasn't checked against measurement.", "That near the valence-band top, and at so high a charge, (+5/+3) may not lie in the gap at all, given the error of the correction for the cell's size. At a charge of +5 the correction for the cell's size is 0.9 eV. It takes the charge as a point, and hasn't been tested here at so high a charge, so what rests on that state is less sure than usual."]}, "run_times": ["HSE06 single point, with a search for lower states, in our DFT code, 2 runs (60 to 61 atoms): 268 to 376 s each on 8 vCPUs (AMD EPYC, Intel Xeon).", "HSE06 relaxation, with a search for lower states, in our DFT code, 13 runs (60 to 61 atoms): 404 to 1,899 s each on 8 vCPUs (AMD EPYC, Intel Xeon).", "HSE06 band edges of the host in our DFT code (5 atoms): 8 s on 16 vCPUs (AMD EPYC).", "HSE06 relaxation of the host's own cell in our DFT code (5 atoms): 46 s on 8 vCPUs (Intel Xeon).", "HSE06 band edges of the host in our DFT code (5 atoms): 23 s on 8 vCPUs (Intel Xeon).", "DD-RSH-CAM single point, with a search for lower states, in our DFT code, 2 runs (60 to 61 atoms): 471 to 494 s each on 8 vCPUs (AMD EPYC, Intel Xeon).", "DD-RSH-CAM relaxation, with a search for lower states, in our DFT code, 12 runs (60 to 61 atoms): 498 to 2,170 s each on 8 vCPUs (AMD EPYC, Intel Xeon).", "DD-RSH-CAM band edges of the host in our DFT code (5 atoms): 13 s on 16 vCPUs (AMD EPYC).", "DD-RSH-CAM relaxation of the host's own cell in our DFT code (5 atoms): 74 s on 8 vCPUs (Intel Xeon).", "DD-RSH-CAM band edges of the host in our DFT code (5 atoms): 29 s on 8 vCPUs (AMD EPYC).", "HSE06 relaxation, with a search for lower states, in our DFT code (61 atoms): 17 s on one H100.", "DD-RSH-CAM relaxation, with a search for lower states, in our DFT code (61 atoms): 27 s on one H100.", "HSE06 single point of a reference in our DFT code (2 atoms): 6 s on 8 vCPUs (AMD EPYC).", "r²SCAN single point, with a search for lower states, in our DFT code, 5 runs (60 to 61 atoms): 52 to 220 s each on 8 vCPUs (AMD EPYC, AMD EPYC 9755, Intel Xeon).", "r²SCAN single point of a reference in our DFT code (2 atoms): 3 s on 8 vCPUs (AMD EPYC).", "G₀W₀ of the host in our DFT code (5 atoms): 7 s on 16 vCPUs (AMD EPYC).", "G₀W₀ of a doped supercell in our DFT code, 3 runs (61 atoms): 176 to 815 s each on 16 vCPUs (Intel Xeon)."]}